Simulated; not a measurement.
{"formula": "GaCrF5", "space_group": "C2/c", "property": "magnetocrystalline anisotropy and orbital moments", "method": {"name": "r²SCAN with spin–orbit coupling, in the projected form, by second variation", "program": "dft", "known_error": "Our tests hardly cover such a crystal, and so don't give its error. r²SCAN has no unique form for spins that can tilt. On 60 random magnets with small cells, in the DFT code but with older PAW data and coarser k-meshes, the spin–orbit part in its multicollinear form, which we trust less, differed from the projected form's by a median of 21%, and had the other sign for 6. In the projected form, second variation came within 10% of self-consistent runs for 56 of the 58 of those that had both."}, "notes": ["These values belong to the calculated collinear order, which may well not be the real one, and another order would have others.", "Spin–orbit coupling is added to the collinear state by second variation. In r²SCAN the spin moments within atomic spheres are Cr ±3.10 μB. This calculation leaves out the U, so its moments and gap differ from the ground state's. Without spin–orbit coupling, and on a rough k-mesh, the gap is about 1.3 eV.", "The anisotropy is for 0 K, and includes the dipolar energy. We haven't tested the orbital moments against measurements.", "The remaining notes are on the crystal's structure and ground state.", "In our tests on five chlorides and bromides, the gap in r²SCAN with a U was up to 1.5 eV too narrow. We have tested no fluoride, whose gap may be several eV too narrow.", "r²SCAN+U can choose the wrong magnetic order, or give one to a crystal that really has none."], "caution": "Some of these results are doubtful; see the notes after them.", "values": {"anisotropy_constant_MJ_per_m3": 0.37, "anisotropy_energy_meV_per_magnetic_atom": 0.21, "easy_axis": "b", "hard_axis": "[1 0 0.53]", "direction_is_clear_of_the_known_error": null, "orbital_moments_μB": {"spins along b": {"Cr": -0.035}, "spins along [−0.03 0 1]": {"Cr": -0.025}}}, "structure": {"cell": {"a": 8.5, "b": 6.272, "c": 7.484, "beta": 116.08}, "sites": [["Ga", "4a", 0, 0, 0], ["Cr", "4e", 0, 0.4842, 0.25], ["F", "4e", 0, 0.0324, 0.25], ["F", "8f", 0.008, 0.2992, 0.9898], ["F", "8f", 0.2453, 0.0146, 0.6236]], "relaxed_in": "r²SCAN+U (U = 1 eV on Cr)", "starting_structure": "a calculated one from the Alexandria database"}, "ground_state": {"method": "r²SCAN+U", "program": "dft", "energy_above_hull_meV_per_atom": 60, "magnetic_order": "antiferromagnetic"}, "notes_on_the_results": {"notes": ["In the calculated order, spins are opposed in all of the Cr–Cr pairs at 3.75 Å and in all at 5.17 Å. The real crystal's pattern can be another.", "These values may be far off, even in sign, since it is an insulator whose Cr has 4 of one spin's d orbitals, and none of the other's, over 80% full.", "The easiest direction comes out as b. Spins along [−0.03 0 1] cost 0.209 meV per magnetic atom more, and along [1 0 0.53], the hardest, 0.549. The barrier between the first two is K = 0.374 MJ/m³. In our tests on insulators semilocal functionals have missed by as much as this K, so which direction is easiest is in some doubt.", "In meV per magnetic atom, the energy along [−0.03 0 1] less that along b is made of +0.166 from spin–orbit coupling in second variation and +0.043 from the dipolar fields between the atoms (without a sample's shape). Half the change in each element's spin–orbit energy is Ga +0.001, Cr +0.167, F −0.001. That splits what two elements cause together equally between them, and would add up to the first part if second order were exact.", "Orbital moments are means over a site's atoms, projected on orthogonalised (Löwdin) atomic orbitals, in second variation, and positive where parallel to the atom's spin.", "The dipolar part is summed over the spin density of the run without spin–orbit coupling. It leaves out each atom's field on itself, taking an atom to be all the points that lie nearest to it. With touching spheres as the atoms, it would be +0.061 meV per magnetic atom, in place of +0.043.", "In its projected form, r²SCAN sees the spin density only along the direction that is being tested, so a tilt of the spins away from that direction has no exchange field.", "The finest k-mesh has 504 points, with a smearing of 0.05 eV. The directions are compared by their free energies at that smearing. The PAW data and the cutoff, of 627 eV, are the defaults of the DFT code."]}, "run_times": {"this_property": ["r²SCAN single point (14 atoms, 63 k-points, spin-polarised): 16 s on 4 vCPUs (Intel Xeon).", "NumPy and SciPy, dipolar sum over the spin density: 7 s on 4 vCPUs (Intel Xeon).", "r²SCAN single point with force-theorem magnetic anisotropy, continued from the converged state (14 atoms, 63 k-points, 504-point k-mesh for the non-self-consistent bands, spin-polarised): 2.9 min on 4 vCPUs (Intel Xeon).", "Together these used 13 vCPU-minutes."]}}